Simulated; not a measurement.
{"formula": "BaCu2Se2", "space_group": "I4/mmm", "property": "large polarons", "method": {"name": "r²SCAN, by Fröhlich's model and Feynman's solution of it, from the band masses, the Born charges and the vibrations at Γ", "program": "dft", "known_error": "In our tests on six simple semiconductors and halides, the electrons' coupling lay within 20% of the value that follows from measurements in five (listed by Devreese, arXiv:cond-mat/0004497) and was half of it in CuCl (whose measured phonon we took from memory), and holes, edges of d or f bands and compounds of Pb, Bi or Po weren't tested."}, "notes": ["Spin–orbit coupling is left out. Where an edge is made of the levels of Se, other than s levels, it can change that carrier's mass severalfold, and the other values change with the mass.", "Masses are in electron masses, at the polar phonons' energy from each band edge, and α is the Fröhlich coupling. The model leaves out short-range forces, which can trap a carrier whatever its α.", "Here k is in the reciprocal vectors of the cell that is given.", "The remaining notes are on the crystal's structure and ground state.", "A real form can lie above another if it is made at high pressure or temperature. DFT can also misrank two forms, as r²SCAN puts rutile above anatase, and hcp Co above bcc.", "r²SCAN puts Cu's and Ag's filled d levels too high, so such a compound's gap is typically 0.6 to 1.1 eV too narrow, and can close."], "caution": "Some of these results are doubtful; see the notes after them.", "values": {"electron_frohlich_coupling": 0.999, "electron_polaron_binding_meV": 19, "electron_polaron_mass_m_e": 0.33, "hole_frohlich_coupling": null, "hole_polaron_binding_meV": null, "hole_polaron_mass_m_e": null, "mean_longitudinal_polar_phonon_meV": 19}, "structure": {"cell": {"a": 4.038, "c": 13.185}, "sites": [["Ba", "2a", 0, 0, 0], ["Cu", "4d", 0, 0.5, 0.25], ["Se", "4e", 0, 0, 0.3621]], "relaxed_in": "r²SCAN", "starting_structure": "a measured one from the Crystallography Open Database"}, "ground_state": {"method": "r²SCAN", "program": "dft", "energy_above_hull_meV_per_atom": 28, "magnetic_order": "none"}, "notes_on_the_results": {"notes": ["ε∞ is 9.35 and ε₀ is 23.1, and 1/ε∞ − 1/ε₀, as a mean over directions, is 0.0636. The longitudinal polar modes that screen most lie between 15 and 21 meV.", "Electrons, at Γ: the conductivity mass is 0.26, and α uses ⟨√m⟩² = 0.33. Summed over the polar modes, α is 1.00, and with a mean phonon of 19 meV the length √(ħ/2mω) is 24.5 Å. The polaron is bound by 19.2 meV, and its mass is 0.33. With the band's anisotropy, the coupling is taken to add to the polaron's mass as α = 1.29 would in a round band. By direction and band, the masses run from about 0.18 to 2.5 or more, so one mass stands for them only roughly.", "Holes, at Γ: the conductivity mass is 0.75, and α uses ⟨√m⟩² = 0.83, over 3 bands. Summed over the polar modes, α is 1.55, and with a mean phonon of 19 meV the length √(ħ/2mω) is 15.6 Å. The polaron is bound by 30.1 meV, and its mass is 1.0. With the band's anisotropy, the coupling is taken to add to the polaron's mass as α = 1.78 would in a round band. The bands' mixing, which is left out, would make the polaron heavier. By direction and band, the masses run from about 0.15 to 3.7 or more, so one mass stands for them only roughly. None of these numbers for the holes counts as a value, since in r²SCAN another valley at a point near k = (0.12, 0.12, 1), or a flat stretch of the band, lies within 0.05 eV of their edge, and the model leaves that out.", "With so narrow a calculated gap, ε∞ and a light band's mass can be far off, and the polarons' values with them.", "The remaining notes are on the crystal's structure and ground state.", "Another structure of this formula, a measured one (COD 1521194) in space group Pnma, lies 27 meV per atom below the crystal."]}, "run_times": {"this_property": ["r²SCAN DFPT Γ-point phonons, permittivity and Born charges with their ground state (5 atoms, 400 k-points, 2,025-point k-mesh for the density and further k-points of its own for the field's response): 2.7 min on 4 vCPUs (Intel Xeon Platinum 8488C).", "r²SCAN single point with band energies, 4 runs (5 atoms, 243 k-points): from 5 s (bands at 10 k-points) to 6 s (bands at 49 k-points) on 4 vCPUs (AMD EPYC), summing to 21 s.", "Together these used 12 vCPU-minutes."]}}